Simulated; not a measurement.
{"formula": "Ca2NiO3Br", "space_group": "P4/nmm", "property": "orbital make-up of the electronic states", "method": {"name": "r²SCAN+U+rVV10 (U = 2.4 eV on Ni), with Löwdin's projections of the states", "program": "our DFT code", "known_error": "In our tests on eleven compounds of Cr to Ni, VASP's U, which acts on other orbitals than our DFT code's, gave the d states 1 to 9 points more of the valence edge, in one made the lowest empty state another band's, and moved the d states' centre up by up to 0.4 eV and the anion's p down by up to 0.6 in the five where those were compared, while another choice of orbitals often changes a share by 10 to 60% of itself."}, "notes": ["Our DFT code projects the states on free atoms' orbitals, made orthogonal by Löwdin's method, and our own script averages over energy, so counts and shares are approximate.", "A shell's centre is the mean energy of the middle 80% of its filled states, over all its element's atoms, and its marks are the means around their 10% and 90% points. Its count includes its share of the bonds, so a formally empty shell has one too.", "What a shell has below the lowest energy that is counted, as in the 2s bands of N, O and F, is left out, so its count can be short.", "Energies are from the Fermi level, and states are counted down to −12 eV. A shell may have gaps between its marks, so its centre is a mean and needn't be a level. Weight in a distant band can pull a mark far out, and the centre too.", "The U lowers the filled states of the shell that it acts on and raises the empty ones, so these figures depend on its size.", "Densities of states are of both spins, and are converged to about 5%, except beside narrow peaks and in dips. Those at the Fermi level are averaged over about 0.1 eV, so beside a steep edge they take in its tail.", "The rest of the states lies in shells that aren't named, such as most elements' outer s, or in no orbital, as between the atoms. Most metals' empty p shells aren't projected on, so their neighbours' counts and shares take in part of that weight.", "The empty d shell of Ca is projected on for the shares, and not for the counts.", "The d shell of Ca is wide enough to take in part of the neighbours' states, so its weight at the Fermi level can be too high.", "These states are calculated without spin–orbit coupling, which would split Br 4p.", "The remaining notes are on the crystal's structure and ground state.", "r²SCAN+U+rVV10 can choose the wrong magnetic order, or give one to a crystal that really has none."], "caution": "The crystal's structure or ground state is in some doubt; see the notes after the results.", "values": {"filled_shells": {"Ni 3d": {"electrons_per_atom": 8.1, "centre_eV": -3.57, "lower_mark_eV": -5.6, "upper_mark_eV": -1.0}, "O 2p": {"electrons_per_atom": 5.2, "centre_eV": -2.52, "lower_mark_eV": -5.3, "upper_mark_eV": -0.7}, "Br 4p": {"electrons_per_atom": 5.7, "centre_eV": -2.23, "lower_mark_eV": -3.4, "upper_mark_eV": -1.2}}, "states_at_the_fermi_level_per_eV_per_atom": 0.15, "mean_states_per_eV_per_atom_in_ranges_from_the_fermi_level": {"−1.5 to 0 eV": 0.88, "−0.3 to 0 eV": 0.29, "0 to 0.3 eV": 0.11, "0 to 1.5 eV": 0.072}, "shares_at_the_fermi_level_percent": {"O 2p": 67, "Ni 3d": 24, "Br 4p": 3, "Ca 3d": 2, "the rest": 3}, "states_at_the_fermi_level_per_eV_per_atom_of_its_element": {"Ca 3d": 0.013, "Ni 3d": 0.26, "O 2p": 0.24, "Br 4p": 0.03}}, "structure": {"origin_choice": 2, "cell": {"a": 3.731, "c": 14.834}, "sites": [["Ca", "2c", 0.25, 0.25, 0.0857], ["Ca", "2c", 0.25, 0.25, 0.3099], ["Ni", "2c", 0.25, 0.25, 0.8072], ["O", "2c", 0.25, 0.25, 0.9354], ["O", "4f", 0.75, 0.25, 0.2106], ["Br", "2c", 0.25, 0.25, 0.5953]], "relaxed_in": "r²SCAN+U+rVV10 (U = 2.4 eV on Ni)", "starting_structure": "a calculated one, made by putting other elements into a structure from the Materials Project or the Crystallography Open Database and relaxing it with the learned potential PET-OMat"}, "ground_state": {"method": "r²SCAN+U+rVV10", "program": "our DFT code", "energy_above_hull_meV_per_atom": 41, "magnetic_order": "ferromagnetic", "kind_of_order_is_decided_in_this_method": false}, "notes_on_the_results": {"notes": ["Within 1.5 eV of the Fermi level the density of states, per eV and atom and averaged over about 0.1 eV, is highest (1.55) at −1.20 eV. It stays above half of that from −1.88 to −0.68 eV, which reaches beyond those 1.5 eV. Within 1.5 eV of the Fermi level it is lowest (0.034) at the upper end of that range.", "The remaining notes are on the crystal's structure and ground state.", "The magnetic order is undecided, since the lowest states are too close to rank with confidence.", "The Ni ions lie on a symmetry axis and, by a rough count from the net moment, may have their d level partly filled, and no run started from a Jahn–Teller distortion that alternates from ion to ion. So r²SCAN+U+rVV10 could have missed a gap that needs such a distortion, or an order of the orbitals or charges.", "The electrons with a U may settle in several states, and this is the lowest that a search found in this cell.", "The crystal comes out as a metal with its U, which suits insulators: a U favours moments, and an order of charges or orbitals that would open a gap can be missed."]}, "run_times": {"this_property": ["Our DFT code, r²SCAN+U+rVV10 single point with density of states, 2 runs (14 atoms, 300 k-points, 1,620-point k-mesh for the density of states, spin-polarised): 31 to 61 s each on 16 vCPUs.", "Of these, the runs added for the analysis of the shells (methods run: r²SCAN+U+rVV10) used 16 vCPU-minutes.", "Of these, the runs added for the analysis of the Fermi level (methods run: r²SCAN+U+rVV10) used 8.3 vCPU-minutes.", "A calculation may also rest on runs that weren't added for it."]}}